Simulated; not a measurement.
{"film": "amorphous In–Ga–Zn oxide (In:Ga:Zn = 2:1:1)", "defect": "an oxygen vacancy", "method": "Plane-wave PAW DFT in VASP 6.6.1, with the potentials In_d, Ga_d_GW, Zn, O and H, at 450 eV, in a periodic amorphous cell of about 72 metal atoms, made self-consistent at the one k-point (¼, ¼, ¼). Each run begins with a rough one in PBEsol, which in a charged cell gives a BRMIX warning, as it starts from neutral atoms. Every run is a single point at a structure that r²SCAN relaxed in our DFT code, in a cell that a learned potential had quenched. A defect's structure is a minimum from a search about one site. It needn't be the lowest there, nor its charge the stable one. The cell has one defect for about 100 O, and a uniform background cancels any charge. Its O are matched to the perfect film's by the least movement, which also names any vacant site, and a distance from the defect is from the nearest of that site and its H. r²SCAN and LAK are meta-GGAs, and HSE06 is a screened hybrid. A shift is a core electron's binding energy, as XPS sees it, less its element's mean in the perfect cell. An initial-state shift has no hole, and is that of the depth of r²SCAN's 1s level, for the metals too. A shift with the hole comes from the cost in total energy of taking an electron from one atom's O 1s, In 3d, Ga 2p or Zn 2p shell and out of the cell, while the valence electrons relax, without spin, and the atoms and the other core electrons are held. That cost less the 1s level's depth is set against its mean over eight O, or two atoms of that metal, drawn at random from the perfect cell, and the difference is added to the initial-state shift. A defect's cell is aligned with the perfect one on the levels of the half of the atoms that lie furthest from the defect. The atoms described are any hydroxyl's O, the nearest metal to any H on metal and, where electrons are trapped, the nearby metal or pair of metals whose spheres gain most s electrons in r²SCAN. Beside an H, those must also match the metals that hold the electrons in our DFT code. If that leaves no O or no metal, the most changed one is added, which is that within 4 Å whose 1s level the defect moves most, up or down. In, Ga and Zn count as bonded to O within 2.65, 2.35 and 2.5 Å, and to H within 2.45, 2.2 and 2.25, and H to O within 1.3.", "film's_making": "The film is modelled by 8 cubic, periodic and stoichiometric cells of 171 atoms, with no surface and no hydrogen of their own. A learned potential cooled each from a melt, at 10 K/ps from 1,900 to 700 K, at no pressure. r²SCAN relaxed the cells to zero pressure, though a cube keeps a shear stress of about 1 GPa, and aged them: it put a vacancy (neutral, and +2) or a proton at each O, or a hydride beside each metal atom, relaxed, undid that and relaxed again, and kept any form that was over 0.04 eV lower with no O–O or metal–metal bond. A wider search can still find lower ones. A sputtered or ALD film isn't made so, and its structure may differ.", "known_errors": "An initial-state shift can have the wrong sign beside a defect: in our first 450 or so defects, r²SCAN's hole added 0.4 to 1.0 eV at a hydroxyl, and took 0.3 to 1.0 eV from a metal with trapped electrons, 0.2 ± 0.1 from a hydride's metal and 0.1 ± 0.2 from an O beside a vacancy. Beside a charged defect that was alone, with no free carriers, the shifts would be roughly 0.2 eV higher for each positive charge and lower for each negative one, which can be 100% of them, and that isn't added. The few drawn atoms leave the zero of the shifts with a hole unsure by about 0.04 eV, or 8% of a shift of 0.5 eV. In five defects' cells, a cutoff of 600 eV or four k-points moved r²SCAN's shifts by at most 0.01 eV, or 2% of their mean size. Between gases, such shifts were within about 5% of those of PySCF with all electrons, though each metal had only two or three gases. No larger cell was tried, and no second code has repeated a film.", "lab_check": "Against hydroxyls' measured O 1s shifts in eight crystalline hydroxides and oxyhydroxides, r²SCAN's were 14% (0.16 eV) off on average, mostly too small, which passes our bar of 25%. LAK's and HSE06's were 12% off. In amorphous InGaZnO₄, ZnGa₂O₄ and ZnAl₂O₄, seven separations of O 1s from a metal's line, less the same in that metal's own oxide, were 92% (0.23 eV) off in r²SCAN, which misses that bar, though the sources themselves scatter by 0.1 to 0.3 eV. The shifts of metal–metal bonds in GaSe and InSe had the right sign and were 33% too small, but are too few for a test. No shift at a vacancy or a hydride was checked.", "series": "XPS shifts: oxygen vacancies in amorphous In–Ga–Zn oxide (In:Ga:Zn = 2:1:1)", "cell": {"name": "cell 8, site 120", "atoms_with_no_defect": "In36 Ga18 Zn18 O99", "side_Å": 12.94, "film's_density_g/cm³": 6.1}, "charge": "+2", "metals_about_the_vacant_site_in_the_perfect_film": "InGa2Zn", "atoms_within_4_Å_of_the_defect_or_described_below,_by_their_numbers_in_this_cell,_xyz_in_Å": "the vacant site: 0.00 0.00 0.00; O 137: 0.26 0.62 1.40; In 7: 0.62 0.08 -1.79; O 125: -0.81 1.54 -1.16; Ga 39: -0.79 1.92 0.64; Zn 59: -1.74 -1.41 0.18; Ga 40: 1.98 0.01 1.17; O 111: 2.37 0.59 -0.56; O 89: -0.27 -2.50 -0.60; Zn 55: -0.52 -0.51 2.82; O 110: -1.13 -2.05 1.83; O 142: 1.93 -1.81 1.42; O 152: -2.52 1.44 1.02; Ga 53: 0.47 -2.98 1.10; O 87: -3.14 -0.72 -0.85; O 117: -0.73 -0.86 -3.18; O 74: 2.02 -1.49 -2.36; O 148: 0.74 1.63 -3.27; Ga 42: -0.55 2.83 -2.53; O 134: -0.65 3.69 1.01; O 119: 2.88 0.45 2.71", "atoms": [{"line": "O 1s of atom 125", "is": "the most changed O within 4 Å", "neighbours_(and_how_many_O_each_metal_has)": "Ga at 1.84 Å (4 O), Ga at 1.90 Å (4 O), In at 2.14 Å (5 O)", "from_the_defect_Å": 2.1, "in_the_perfect_film": "Ga at 1.83 Å (4 O), Ga at 1.95 Å (5 O), In at 2.16 Å (6 O)", "moved_from_there_Å": 0.79, "initial-state_shift_in_r²SCAN_eV": 0.53, "of_which_the_change_from_the_perfect_film_eV": 0.71, "shift_with_the_hole_eV": {"r²SCAN": 0.65, "LAK": 0.69, "HSE06": 0.68}}, {"line": "Zn 2p of atom 59", "is": "the most changed metal within 4 Å", "neighbours": "O at 1.87, 1.87 and 1.99 Å; nearest metal Zn at 2.86 Å", "from_the_defect_Å": 2.24, "in_the_perfect_film": "O at 1.91, 1.95, 1.96 and 2.12 Å; nearest metal Ga at 2.76 Å", "moved_from_there_Å": 0.31, "initial-state_shift_in_r²SCAN_eV": 1.33, "of_which_the_change_from_the_perfect_film_eV": 1.01, "shift_with_the_hole_eV": {"r²SCAN": 0.99, "LAK": 1.01, "HSE06": 1.06}}], "other_atoms_within_4_Å": {"columns": "the atom (and its neighbours), its distance from the defect in Å, its initial-state shift in r²SCAN, and the change in that from the perfect film, in eV", "rows": ["O 137 (Ga2Zn, was InGa2Zn) 1.56 0.62 0.57", "In 7 (5 O) 1.89 0.92 0.52", "Ga 39 (4 O, was 5 O) 2.17 -0.11 0.18", "Ga 40 (4 O, was 5 O) 2.30 0.27 0.18", "O 111 (In3Ga) 2.51 0.69 0.42", "O 89 (GaZn2, was Ga2Zn2) 2.58 0.48 0.17", "Zn 55 (4 O) 2.92 0.00 -0.17", "O 110 (GaZn3) 2.97 0.24 0.05", "O 142 (InGa2) 3.00 0.35 0.11", "O 152 (InGaZn) 3.07 0.12 0.56", "Ga 53 (5 O, was 4 O) 3.22 0.32 0.09", "O 87 (In2Zn2) 3.33 1.00 0.34", "O 117 (In4) 3.37 0.35 0.09", "O 74 (In3Ga) 3.45 1.19 0.10", "O 148 (In2GaZn) 3.73 0.21 -0.29", "Ga 42 (4 O) 3.84 0.04 0.24", "O 134 (InGaZn) 3.88 0.17 0.23", "O 119 (InGa2) 3.99 0.36 0.61"]}, "initial-state_shifts_in_r²SCAN_of_the_cell's_98_O": {"mean_change_from_the_perfect_film_of_the_13_within_4_Å_eV": 0.28, "greatest_eV": {"here": 1.19, "at_the_same_sites_in_the_perfect_film": 1.08}, "number_over_+0.8_eV": {"here": 4, "at_the_same_sites_in_the_perfect_film": 3}}, "rough_addition_to_the_shifts_beside_the_defect_if_it_were_alone,_with_no_background_or_free_carriers,_as_a_point_charge_in_the_film's_calculated_static_permittivity_eV": 0.37, "mean_seconds_for_one_hole_on_16_vCPUs,_with_the_last_two_starting_from_r²SCAN's_orbitals": {"the start in PBEsol": 258, "r²SCAN": 404, "LAK": 541, "HSE06": 2856}, "run_times": ["r²SCAN ground state, with core levels and field gradients, in VASP, 2 runs (170 to 171 atoms): 557 to 1,074 s each on 16 vCPUs (Intel Xeon).", "single points with a core hole in r²SCAN, then LAK, then HSE06, in VASP, 2 runs (170 atoms): 2,587 to 5,535 s each on 16 vCPUs (AMD EPYC, Intel Xeon).", "LAK ground state, with core levels and field gradients, in VASP (170 atoms): 1,004 s on 16 vCPUs (AMD EPYC).", "HSE06 ground state, with core levels and field gradients, in VASP (170 atoms): 3,250 s on 16 vCPUs (Intel Xeon)."]}